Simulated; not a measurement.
{"formula": "Ag2Al2Te3Se", "space_group": "C2", "property": "second-order optical susceptibility", "method": {"name": "r²SCAN perturbation theory to third order, for the electrons at low frequency with the ions held, on the structure from r²SCAN+rVV10", "program": "The DFT code, with our own scripts for the figures over directions", "known_error": "In our tests on 17 crystals with gaps over 1.5 eV in r²SCAN, a main entry was typically 15% from the one measured with infrared light and at worst 3 times it, in NaNO₂, and small entries were far rougher."}, "notes": ["The response has local fields but no excitons, and keeps r²SCAN's own gap, which is about 1.7 eV on its k-mesh, though a mesh can miss the band edges.", "d is half of χ⁽²⁾, in Voigt's notation with x along a, y along b and z normal to both. Symmetry, and Kleinman's at low frequency, gives the entries that aren't listed, and all change sign in the inverted crystal.", "A powder's d is Kurtz and Perry's root mean square over orientations, which ignores phase matching. The largest d is a size, without its sign.", "The values leave out spin–orbit coupling.", "The remaining notes are on the crystal's structure and ground state.", "r²SCAN+rVV10 puts Cu's and Ag's filled d levels too high, so such a compound's gap is typically 0.6 to 1.1 eV too narrow, and can close.", "With spin–orbit coupling a gap in r²SCAN+rVV10 is usually too narrow, so it needn't be nearer the real one than the gap without."], "values": {"powder_d_pm_per_V": 29.5, "largest_d_with_pump_and_harmonic_polarised_alike_pm_per_V": 46.1, "light_polarised_for_that_d": "at θ = 42° from z and φ = 65° from x", "d_pm_per_V": {"d23": 29.9, "d14": 22.6, "d16": -21.3, "d22": 8.28}, "refractive_indices_for_light_polarised": {"at θ = 78° from z and φ = 0° from x": 2.668, "at θ = 12° from z and φ = 180° from x": 2.71, "along b": 2.71}, "miller_ratio_pm_per_V": 0.12}, "structure": {"cell": {"a": 13.175, "b": 6.289, "c": 6.218, "beta": 117.11}, "sites": [["Ag", "4c", 0.1188, 0, 0.8582], ["Al", "4c", 0.1205, 0.4774, 0.3822], ["Te", "2a", 0, 0.7102, 0], ["Te", "4c", 0.25, 0.7346, 0.7307], ["Se", "2b", 0, 0.27, 0.5]], "relaxed_in": "r²SCAN+rVV10", "starting_structure": "a calculated one from the Open Quantum Materials Database"}, "ground_state": {"method": "r²SCAN+rVV10", "program": "dft", "energy_above_hull_meV_per_atom": 15, "magnetic_order": "none"}, "notes_on_the_results": {"notes": ["Miller's ratio is the powder's d over the cube of the mean linear susceptibility. The run bounds its own numerical error at 0.03 pm/V in an entry of d."]}, "run_times": {"this_property": ["r²SCAN DFPT Raman tensors and χ⁽²⁾ with their ground state (8 atoms, 4×4×4 k-mesh, 8×8×8 k-mesh for the density and further k-points of its own for the field's response): 8.1 min on 16 vCPUs (AMD EPYC)."]}}